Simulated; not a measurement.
{"formula": "Ag8TiSe6", "space_group": "Pmn2_1", "property": "electric field gradients and quadrupole couplings", "method": {"name": "r²SCAN", "program": "dft", "known_error": "In our tests on 74 crystals, 83 quadrupole couplings of various elements lay typically 10% from the measured ones, and within 25% four times in five, though small ones can be far off."}, "notes": ["The gradients are for atoms at rest. Vzz is the tensor's principal value of largest size. A coupling is the size of eQVzz/h, for the isotope's tabulated quadrupole moment Q (Stone, IAEA, INDC(NDS)-0833, 2021). A site's number counts its element's sites in the structure's order.", "The remaining notes are on the crystal's structure and ground state.", "r²SCAN puts Cu's and Ag's filled d levels too high, so such a compound's gap is typically 0.6 to 1.1 eV too narrow, and can close."], "caution": "Some of these results are doubtful; see the notes after them.", "structure": {"cell": {"a": 8.031, "b": 7.725, "c": 10.881}, "sites": [["Ag", "2a", 0, 0.1207, 0], ["Ag", "2a", 0, 0.2021, 0.4307], ["Ag", "4b", 0.1885, 0.0306, 0.2286], ["Ag", "4b", 0.2113, 0.6124, 0.8246], ["Ag", "4b", 0.2279, 0.6661, 0.1061], ["Ti", "2a", 0, 0.7651, 0.4751], ["Se", "2a", 0, 0.0019, 0.6182], ["Se", "2a", 0, 0.3181, 0.2033], ["Se", "2a", 0, 0.5223, 0.6143], ["Se", "2a", 0, 0.7835, 0.9649], ["Se", "4b", 0.2486, 0.2535, 0.8569]], "relaxed_in": "r²SCAN", "starting_structure": "a calculated one from the Alexandria database"}, "values": {"sites": {"Ag1": {"Vzz_1e21_V_per_m2": -3.31, "asymmetry": 0.87}, "Ag2": {"Vzz_1e21_V_per_m2": -11.3, "asymmetry": 0.22}, "Ag3": {"Vzz_1e21_V_per_m2": 8.64, "asymmetry": 0.75}, "Ag4": {"Vzz_1e21_V_per_m2": -5.34, "asymmetry": 0.8}, "Ag5": {"Vzz_1e21_V_per_m2": -9.94, "asymmetry": 0.96}, "Ti": {"Vzz_1e21_V_per_m2": 2.13, "asymmetry": 0.25, "Vzz_axis": "at 64° to its shortest bond (to Se)", "isotope": "49Ti", "quadrupole_coupling_size_MHz": 12.7, "highest_NQR_line_MHz": 2.7}, "Se1": {"Vzz_1e21_V_per_m2": -12.9, "asymmetry": 0.38}, "Se2": {"Vzz_1e21_V_per_m2": 5.75, "asymmetry": 0.04}, "Se3": {"Vzz_1e21_V_per_m2": -6.78, "asymmetry": 0.61}, "Se4": {"Vzz_1e21_V_per_m2": -8.27, "asymmetry": 0.51}, "Se5": {"Vzz_1e21_V_per_m2": -11.1, "asymmetry": 0.45}}}, "ground_state": {"method": "r²SCAN", "program": "dft", "energy_above_hull_meV_per_atom": 10, "magnetic_order": "none"}, "notes_on_the_results": {"notes": ["Where the asymmetry is near 1, Vzz's sign and axis say little."]}, "run_times": {"this_property": ["r²SCAN single point with electric field gradients (30 atoms, 72 k-points): 59 s on 16 vCPUs (AMD EPYC)."]}}